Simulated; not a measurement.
{"formula": "Ca2LaIr", "space_group": "Pnma", "property": "Mössbauer parameters", "of": {"nucleus": "193Ir"}, "method": {"name": "r²SCAN", "program": "dft", "known_error": "These runs use's own PAW data, which differ from the ground state's."}, "notes": ["Spin–orbit coupling is left out, which can move the gradients at and beside Ir. In our tests it moved some heavy elements' by next to nothing, and Bi's in Bi₂Se₃ by over half."], "caution": "The crystal's structure or ground state is in some doubt; see the notes after the results.", "values": {"sites": {"Ir": {"isomer_shift_mm_per_s": 2.49, "quadrupole_splitting_mm_per_s": -3.78, "Vzz_1e21_V_per_m2": -22.6, "asymmetry": 0.73, "Vzz_axis": "along b"}}}, "structure": {"cell": {"a": 7.619, "b": 9.734, "c": 6.64}, "sites": [["Ca", "8d", 0.166, 0.0699, 0.168], ["La", "4c", 0.053, 0.25, 0.6526], ["Ir", "4c", 0.3714, 0.25, 0.4854]], "relaxed_in": "r²SCAN", "starting_structure": "a calculated one from the Alexandria database"}, "ground_state": {"method": "r²SCAN", "program": "dft", "energy_above_hull_meV_per_atom": 19, "magnetic_order": null}, "notes_on_the_results": {"notes": ["The parameters are for atoms at rest. Velocities are for the γ ray of 73 keV. The splitting has the sign of eQVzz, for the ground level's tabulated quadrupole moment Q of +751 mb (Stone, IAEA, INDC(NDS)-0833, 2021).", "By Löwdin's projections in the DFT code, Ir's d orbitals hold 8.22 electrons, and dxy + dx²−y² − (dxz + dyz)/2 − dz² is −0.10, with z along the axis of Vzz. These counts move charge from anions to cations, so they compare only between sites with like neighbours, and to about 0.03 electron. A positive imbalance makes Vzz more positive, but uneven p orbitals, which aren't counted, often outweigh it.", "The isomer shift is against Ir metal, from the density at the nucleus by a straight line that is fitted to the measured shifts of 7 sites. So few sites make the known error itself unsure, and five of them are complex ions, which we calculated in salts of our own choice.", "The remaining notes are on the crystal's structure and ground state.", "The crystal lies 19 meV per atom above another structure of this formula, one from OQMD in space group Cmcm."]}, "run_times": {"this_property": ["r²SCAN single point with electric field gradients (16 atoms, 420 k-points): 3.2 min on 4 vCPUs (Intel Xeon).", "r²SCAN single point with electric field gradients on a coarser k-mesh as a check (16 atoms, 200 k-points): 3.0 min on 4 vCPUs (Intel Xeon).", "r²SCAN single point (16 atoms, 200 k-points): 33 s on 16 vCPUs (Intel Xeon).", "Together these used 33 vCPU-minutes."]}}